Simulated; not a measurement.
{"formula": "Sr5Sb2OS", "space_group": "P4/mmm", "property": "phonon spectrum", "method": {"name": "harmonic phonons by finite displacements in r²SCAN+rVV10", "program": "Our DFT code for the forces and phonopy 4.13 for the interpolation, with our own scripts for the force constants and sums", "known_error": "In our tests of r²SCAN, 11 of 136 crystals with a measured structure had an imaginary mode, and in 7 crystals whose lowest mode was at 20i to 73i cm⁻¹, VASP's lay within 9 cm⁻¹ of it."}, "notes": ["The force constants are from frozen waves at 8 distinct wavevectors, on a superlattice that is at least 13 Å across.", "The LO–TO splitting is from Born charges and ε∞ found by perturbation theory in our DFT code with r²SCAN.", "The optical frequencies at Γ are without the shift of the longitudinal modes.", "The zone's boundary is listed only where a wave doubles the cell.", "The dispersion's lines are in the reciprocal axes of the conventional cell, and run from Γ up to the wave that doubles the primitive cell. A point with * is interpolated, which is least sure for the lowest branches, and can make a real mode imaginary. At ζ = 0 the longitudinal modes have their shift for that direction.", "A negative frequency is an imaginary one.", "The values leave out spin–orbit coupling.", "The remaining notes are on the crystal's structure and ground state.", "The gap in r²SCAN+rVV10 is typically 20 to 30% too narrow, by our tests.", "With spin–orbit coupling a gap in r²SCAN+rVV10 is usually too narrow, so it needn't be nearer the real one than the gap without."], "caution": "Some of these results are doubtful; see the notes after them.", "structure": {"cell": {"a": 4.852, "c": 11.596}, "sites": [["Sr", "1a", 0, 0, 0], ["Sr", "2e", 0, 0.5, 0.5], ["Sr", "2h", 0.5, 0.5, 0.2475], ["Sb", "2g", 0, 0, 0.2911], ["O", "1d", 0.5, 0.5, 0.5], ["S", "1c", 0.5, 0.5, 0]], "relaxed_in": "r²SCAN+rVV10", "starting_structure": "a calculated one from the Alexandria database"}, "values": {"has_imaginary_modes": true, "most_imaginary_frequency_cm-1": -56, "most_imaginary_at": "A", "highest_frequency_cm-1": 443, "optical_frequencies_at_gamma_cm-1": [-43, -43, 38, 67, 67, 68, 68, 88, 96, 96, 112, 112, 112, 114, 114, 120, 131, 149, 162, 162, 190, 294, 345, 345], "highest_longitudinal_frequency_at_gamma_cm-1": 377, "frequencies_at_zone_boundary_cm-1": {"A": [-56, -56, 63, 73, 73, 84, 84, 85, 85, 88, 88, 89, 106, 118, 118, 122, 122, 128, 133, 133, 134, 175, 175, 235, 272, 435, 435], "M": [-56, -56, 54, 63, 77, 77, 78, 78, 85, 91, 91, 104, 117, 117, 125, 125, 125, 127, 132, 132, 134, 152, 176, 242, 272, 435, 435], "Z": [-43, -43, 27, 27, 49, 49, 54, 67, 78, 78, 88, 95, 95, 96, 112, 112, 114, 114, 117, 144, 150, 162, 162, 238, 304, 345, 345], "X": [-39, 26, 51, 70, 73, 77, 83, 84, 88, 88, 94, 94, 110, 117, 120, 122, 126, 129, 140, 141, 151, 156, 158, 205, 271, 353, 443], "R": [-23, 26, 51, 64, 68, 83, 86, 86, 86, 93, 96, 101, 103, 105, 113, 118, 126, 132, 134, 140, 149, 156, 180, 201, 269, 353, 442]}, "dispersion_cm-1": {"(ζ, 0, 0)": {"ζ = 0": [-43, 0, 0, 0, 32, 38, 67, 67, 68, 71, 88, 96, 96, 112, 112, 114, 114, 120, 131, 136, 149, 162, 176, 190, 294, 345, 377], "ζ = 1/4*": [-29, -28, 41, 41, 58, 68, 70, 76, 82, 87, 91, 101, 108, 108, 111, 112, 118, 127, 137, 144, 153, 154, 178, 186, 280, 350, 413], "ζ = 1/2": [-39, 26, 51, 70, 73, 77, 83, 84, 88, 88, 94, 94, 110, 117, 120, 122, 126, 129, 140, 141, 151, 156, 158, 205, 271, 353, 443]}, "(ζ, ζ, 0)": {"ζ = 0": [-43, 0, 0, 0, 32, 38, 67, 67, 68, 71, 88, 96, 96, 112, 112, 114, 114, 120, 131, 136, 149, 162, 176, 190, 294, 345, 377], "ζ = 1/4": [-49, -13, 37, 55, 57, 75, 86, 86, 87, 87, 94, 104, 110, 112, 117, 118, 124, 125, 131, 142, 151, 158, 167, 201, 275, 391, 412], "ζ = 1/2": [-56, -56, 54, 63, 77, 77, 78, 78, 85, 91, 91, 104, 117, 117, 125, 125, 125, 127, 132, 132, 134, 152, 176, 242, 272, 435, 435]}, "(0, 0, ζ)": {"ζ = 0": [-43, -43, 0, 0, 0, 67, 67, 68, 68, 74, 88, 96, 96, 112, 112, 112, 114, 114, 120, 140, 149, 162, 162, 234, 306, 345, 345], "ζ = 1/4*": [-43, -43, 17, 17, 32, 57, 57, 73, 75, 75, 88, 96, 96, 103, 112, 112, 114, 114, 120, 142, 150, 162, 162, 236, 305, 345, 345], "ζ = 1/2": [-43, -43, 27, 27, 49, 49, 54, 67, 78, 78, 88, 95, 95, 96, 112, 112, 114, 114, 117, 144, 150, 162, 162, 238, 304, 345, 345]}}, "density_of_states": {"bin_width_cm-1": 25, "percent_of_modes": [1, 4, 9, 22, 20, 13, 7, 3, 2, 1, 3, 1, 0, 0, 2, 1, 2, 2], "percent_imaginary": 6.6}, "mean_frequency_cm-1": null, "zero_point_energy_meV_per_atom": null, "vibrational_entropy_J_per_K_mol_atoms": null, "isochoric_heat_capacity_J_per_K_mol_atoms": null}, "ground_state": {"method": "r²SCAN+rVV10", "program": "our DFT code", "energy_above_hull_meV_per_atom": 70, "magnetic_order": "none"}, "notes_on_the_results": {"notes": ["There are imaginary modes at 8 of the 8 wavevectors that were calculated. The lowest calculated mode is 56i cm⁻¹ at A. It has 68% of its kinetic energy on Sr and 31% on S, and moves the atoms mostly perpendicular to c. S moves furthest. So the crystal would distort at 0 K, unless zero-point motion prevents it. Heat can make such a structure stable, which harmonic phonons can't show.", "The sums over the modes don't count as values, since they need every mode to be real. With every imaginary mode, which is 6.6% of all, taken as a real one of the same size, the sums over the zone give a mean frequency of 132 cm⁻¹, a zero-point energy of 24.5 meV per atom, and at 298 K an entropy of 42.1 and a heat capacity of 23.8 J/(K·mol of atoms). The lowest gap in the spectrum runs from 242 to 269 cm⁻¹."]}, "run_times": {"this_property": ["Our DFT code, r²SCAN+rVV10 single point (9 atoms, 128 k-points): 22 s on 4 vCPUs (Intel Xeon).", "Our DFT code, r²SCAN+rVV10 single point, 43 runs: from 7 s (9 atoms, 128 k-points) to 68 s (36 atoms, 32 k-points) on 16 vCPUs, summing to 23 min.", "Our DFT code, r²SCAN DFPT permittivity and Born charges with their ground state (9 atoms, 100 k-points, further k-points of its own for the field's response): 38 s on 16 vCPUs (Intel Xeon).", "phonopy, phonon spectrum and thermal properties from given force constants (9 atoms): 2 s on 4 vCPUs (Intel Xeon).", "phonopy, phonon density of states from given force constants (9 atoms): 2 s on 4 vCPUs (Intel Xeon).", "phonopy, phonon dispersion from given force constants (9 atoms): 2 s on 4 vCPUs (Intel Xeon).", "Together these used 6.2 vCPU-hours."]}}